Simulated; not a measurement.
{"formula": "CaScSn", "space_group": "P4/nmm", "property": "relaxed structure and formation energy", "method": {"name": "r²SCAN", "program": "dft", "known_error": "On alloys and other crystals with few anions or none in our tests, it missed measured formation enthalpies by 0.05 eV per atom and volumes by 1.5% on average. Its competing phases and elements may have used any of our builds. Put on one zero, their energies agreed within 0.13 meV per atom in nine of ten, but about one magnetic run in fifty ended in another state."}, "notes": ["A learned potential took the relaxation's first steps, and DFT finished it. No distortion of lower symmetry was looked for, except any that an order of spins or orbitals brings, so the crystal may be unstable against one.", "The values with spin–orbit coupling rest on a further run, with no atom moved and the spins started along c. All the others leave it out.", "The hull is built from a list of measured and predicted phases of these elements, in the same method. Most of those were relaxed by a learned potential and then loosely by DFT, which in a few left the potential's cell as it was.", "In our tests the cohesive energies of 22 transition metals missed by 0.4 eV per atom on average, and a compound carries its elements' errors in proportion.", "The states at the Fermi level are averaged over about 0.1 eV.", "Our list of phases has no other structure of this formula, so none was compared.", "r²SCAN puts grey tin, the reference for Sn, about 0.1 eV per atom too far below white tin, the metal (against the real difference in Mehl et al., arXiv:2010.07168). So a metal's formation energy can be about 0.1 eV too high for each Sn atom, as our fit to measured intermetallics also finds, with a wide scatter. That changes its energy above the hull only where elemental Sn is a competing phase.", "r²SCAN can give a metal moments that are too large, or that the real one lacks, and can choose the wrong order."], "values": {"formation_energy_eV_per_atom": -0.707, "energy_above_hull_meV_per_atom": 12, "cohesive_energy_eV_per_atom": 3.83, "band_gap_eV": 0.0, "states_at_fermi_level_per_eV_per_atom": 0.16, "unenhanced_sommerfeld_coefficient_mJ_per_K2_per_mol_of_atoms": 0.38, "density_g_per_cm3": 3.94, "volume_Å3_per_atom": 28.64, "magnetic_order": "ferromagnetic", "kind_of_order_is_decided_in_this_method": true, "net_moment_μB_per_formula_unit": 1.0, "formation_energy_with_spin_orbit_eV_per_atom": -0.708, "band_gap_with_spin_orbit_eV": 0.0, "states_at_fermi_level_with_spin_orbit_per_eV_per_atom": 0.16, "dimensions_of_bonding": 3, "is_polar": false, "nearest_neighbours_Å": {"Sc–Sn": 3.01, "Ca–Sn": 3.29}, "neighbours": {"Ca": "5 Sn (1 at 3.29 and 4 at 3.39 Å), 4 Sc at 3.63 Å and 4 Ca at 4.07 Å", "Sc": "4 Sn at 3.01 Å, 4 Sc at 3.28 Å and 4 Ca at 3.63 Å", "Sn": "4 Sc at 3.01 Å and 5 Ca (1 at 3.29 and 4 at 3.39 Å)"}, "lowest_mixture_of_other_formulas": [{"formula": "Ca2Sn", "space_group": "Pnma", "share_of_atoms": 0.5, "formation_energy_eV_per_atom": -0.766, "structure_is_from": "the Materials Project"}, {"formula": "Sc5Sn3", "space_group": "P6_3/mcm", "share_of_atoms": 0.333, "formation_energy_eV_per_atom": -0.753, "structure_is_from": "the Materials Project"}, {"formula": "Sc3Sn", "space_group": "P6_3/mmc", "share_of_atoms": 0.167, "formation_energy_eV_per_atom": -0.509, "structure_is_from": "the Materials Project"}], "energy_above_that_mixture_meV_per_atom": 12}, "structure": {"origin_choice": 2, "cell": {"a": 4.634, "c": 8.002}, "sites": [["Ca", "2c", 0.25, 0.25, 0.3487], ["Sc", "2a", 0.75, 0.25, 0], ["Sn", "2c", 0.25, 0.25, 0.7594]], "relaxed_in": "r²SCAN", "before_relaxation": {"source": "a calculated one from the Alexandria database", "space_group": "P4/nmm", "origin_choice": 2, "cell": {"a": 4.641, "c": 8.007}, "sites": [["Ca", "2c", 0.25, 0.25, 0.3483], ["Sc", "2a", 0.75, 0.25, 0], ["Sn", "2c", 0.25, 0.25, 0.7592]]}}, "notes_on_the_results": {"notes": ["The formation energy is relative to fcc Ca, hcp Sc (ferromagnetic in r²SCAN, unlike the real metal; the moments lower that metal by about 40 meV per Sc atom) and grey Sn.", "It has no gap, as the valence and conduction bands overlap, by at least 0.43 eV.", "With spin–orbit coupling it has no gap, as the valence and conduction bands, of both spins together, overlap by at least 0.42 eV. Without it there is none, as they overlap by at least 0.43 eV. The two overlaps come from different k-points, so a change in them needn't all be the coupling's."]}, "run_times": {"relaxation_and_ground_state": ["The learned potential PET-MAD, first guess at the structure, which DFT may not use (6 atoms): 14 s on 4 vCPUs (AMD EPYC).", "r²SCAN single point, 10 runs: from 8 s (6 atoms, 294 k-points, light settings) to 26 s (6 atoms, 486 k-points, spin-polarised) on 4 vCPUs (AMD EPYC), summing to 2.8 min.", "r²SCAN single point, 6 runs (spin-polarised): from 8 s (12 atoms, 147 k-points, light settings) to 19 s (24 atoms, 90 k-points, light settings) on 16 vCPUs (AMD EPYC), summing to 81 s.", "r²SCAN relaxation (6 atoms, 216 k-points, spin-polarised, 4 steps): 13 s on 16 vCPUs (AMD EPYC).", "r²SCAN single point (6 atoms, 294 k-points, spin-polarised, light settings): 62 s on 4 vCPUs (AMD EPYC).", "r²SCAN single point with band energies, 2 runs (6 atoms, 512 k-points, spin-polarised): 18 s (bands at 126 k-points) and 19 s (bands at 404 k-points) on 16 vCPUs (AMD EPYC).", "r²SCAN single point with band energies, 2 runs (6 atoms, 512 k-points, spin-polarised): 25 s (bands at 19 k-points) and 28 s (bands at 10 k-points) on 4 vCPUs (AMD EPYC).", "r²SCAN single point with density of states (6 atoms, 128 k-points, 1,024-point k-mesh for the density of states, spin-polarised): 18 s on 4 vCPUs (AMD EPYC).", "r²SCAN+SOC single point with density of states (6 atoms, 128 k-points, 1,024-point k-mesh for the density of states): 31 s on 16 vCPUs (Intel Xeon).", "r²SCAN+SOC single point with band energies (6 atoms, 128 k-points, bands at 19 k-points): 12 s on 16 vCPUs (AMD EPYC).", "Together these used 67 vCPU-minutes."]}}